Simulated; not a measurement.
{"formula": "Sc4GeSbSe2", "space_group": "P2/m", "property": "optical response and colour of a metal", "method": {"name": "r²SCAN", "program": "dft", "known_error": "In our tests on 21 metals, its reflectance near 633 nm missed the measured one by 4 percentage points in the median, but by 19 to 28 in copper, TiN and AuAl₂, and in an earlier test by 38 in VN."}, "notes": ["The spectrum is that of independent particles, without local fields or spin–orbit coupling. The free electrons' damping isn't calculated, but taken as 0.1 eV. The transitions between bands are smeared by 0.1 eV, and their lifetimes, which would smooth peaks and dips, are left out.", "A reflectance is a flat surface's at normal incidence, and the colour is that of its mirror reflection in daylight. They and ε are means over polarisations. The film is free-standing and has that mean ε, and the sunlight is AM1.5G. The sphere is far smaller than the wavelength, and a value for a range is a mean over photon energy.", "The lowest plasmon is taken as the first energy at which ε₁ rises through zero with an ε₂ under 2, or under 5 if that zero is sharp. The strongest peak of energy loss can lie far higher. Over 8 eV ε₁ often grazes zero, so the plasmon can be many eV wide, and another zero could have counted. Its energy hasn't been tested against measurement."], "structure": {"cell": {"a": 6.872, "b": 3.945, "c": 6.863, "beta": 109.34}, "sites": [["Sc", "2m", 0.2353, 0, 0.7505], ["Sc", "2n", 0.2347, 0.5, 0.2417], ["Ge", "1a", 0, 0, 0], ["Sb", "1e", 0.5, 0.5, 0], ["Se", "1f", 0, 0.5, 0.5], ["Se", "1g", 0.5, 0, 0.5]], "relaxed_in": "r²SCAN", "starting_structure": "a calculated one from the Alexandria database"}, "values": {"unscreened_plasma_energy_of_free_electrons_eV": 3.57, "least_unscreened_plasma_energy_over_polarisations_eV": 3.46, "polarisation_of_plasmon_and_onset": "none, as they are those of the mean ε", "lowest_plasmon_eV": 17.18, "interband_onset_eV": null, "reflectance_percent": {"450 nm": 37, "550 nm": 41, "633 nm": 42, "650 nm": 42}, "permittivity_at_633_nm": {"ε1": 6.0, "ε2": 14}, "interband_ε2": {"0.5 eV": 1.8, "0.75 eV": 3.4, "1 eV": 7.2, "1.25 eV": 9.7, "1.5 eV": 12, "2 eV": 13, "3 eV": 9.5, "5 eV": 7.8}, "colour_CIELAB": {"L*": 70, "a*": 0, "b*": 4, "C*": 4}, "sunlight_absorbed_by_an_opaque_piece_percent": 59, "daylight_through_a_10_nm_film_percent": 35, "width_of_hyperbolic_range_eV": 0.0, "absorption_of_a_small_sphere_in_water_um2_per_um3": {"400 to 700 nm": 16, "700 to 1350 nm": 6.0}, "mean_interband_ε2_from_800_to_2500_nm": 7.0}, "ground_state": {"method": "r²SCAN", "program": "dft", "energy_above_hull_meV_per_atom": 36, "magnetic_order": "none"}, "notes_on_the_results": {"notes": ["The free electrons' plasma energy is 3.57 eV (3.7 along b, 3.6 at 5° from c and 3.5 nearly perpendicular to the bc plane). The mean ε₁ first rises through zero at 0.80 eV, but with an ε₂ of 6.7 that is too damped to count as a plasmon. The lowest zero that is sharp, or has little loss, is the plasmon at 17.18 eV.", "Up to 8 eV, the mean ε₂ of the transitions between bands has a local peak of 14 at 1.9 eV. It is already over 1 at 0.3 eV, the lowest energy that is looked at, so no onset is given. A clear window, in which it stays under 1 just above the plasmon, is looked for only where the plasmon lies under 5 eV.", "At 633 nm, depending on the polarisation, the reflectance runs from 40 to 44%, a contrast of 4 points.", "Between 0.5 and 5 eV, a small sphere of it in water absorbs with its most prominent peak at 0.76 eV, where its cross-section for each volume is 12 μm² per μm³ and ε is −4.5 + 5.0i for the polarisation that absorbs most. By 5 eV that cross-section has risen further, to 50. The sphere's plasmon needs ε₁ near −3.5 and a small ε₂.", "From 5.60 eV to 6.50 eV, ε₁ is negative for one polarisation and positive for another, and that is the widest of several such stretches. But to count as hyperbolic it has to be larger in size than ε₂ in both, and no such range is 0.05 eV wide. Within that stretch it comes nearest at 6.28 eV, where ε is −1.3 + 5.6i along b and 0.58 + 6.4i perpendicular to the ab plane."]}, "run_times": {"this_property": ["r²SCAN single point with independent-particle optics (8 atoms, 336 k-points, 168-point k-mesh for the optics, 124 bands, k·p interpolation between the k-points): 90 s on 4 vCPUs (AMD EPYC)."]}}